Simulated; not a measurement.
{"formula": "Rb3Na3MgI8", "space_group": "R-3m", "property": "orbital make-up of the electronic states", "method": {"name": "r²SCAN+rVV10, with Löwdin's projections of the states", "program": "our DFT code", "known_error": "In our tests on 61 crystals, our DFT code and VASP agreed within 0.05 eV on a centre and 1 point on a share nine times in ten, but another choice of orbitals often changes a share by 10 to 60% of itself, and typically moves a centre by 0.1 eV, or by 0.3 for an early metal's d and 0.7 for a metal's p."}, "notes": ["Our DFT code projects the states on free atoms' orbitals, made orthogonal by Löwdin's method, and our own script averages over energy, so counts and shares are approximate.", "A shell's centre is the mean energy of the middle 80% of its filled states, over all its element's atoms, and its marks are the means around their 10% and 90% points. Its count includes its share of the bonds, so a formally empty shell has one too.", "Energies are from the valence-band top, and states are counted down to −17 eV. A shell may have gaps between its marks, so its centre is a mean and needn't be a level. Weight in a distant band can pull a mark far out, and the centre too.", "The shares of the highest filled and the lowest empty state are means over any states that are degenerate with them. Those within 0.3 eV can differ, since a flatter band nearby can outweigh that state.", "These states are calculated without spin–orbit coupling, which would split I 5p and Rb 4p.", "The remaining notes are on the crystal's structure and ground state.", "The gap of a halide in r²SCAN+rVV10 is typically 25 to 35% too narrow, by our tests.", "With spin–orbit coupling a gap in r²SCAN+rVV10 is usually too narrow, so it needn't be nearer the real one than the gap without."], "caution": "Some of these results are doubtful; see the notes after them.", "values": {"filled_shells": {"Rb 4p": {"electrons_per_atom": 6.0, "centre_eV": -9.72, "lower_mark_eV": -9.9, "upper_mark_eV": -9.6}, "I 5p": {"electrons_per_atom": 5.7, "centre_eV": -0.87, "lower_mark_eV": -1.9, "upper_mark_eV": -0.2}}, "shares_within_0.3_eV_of_the_valence_band_top_percent": {"I 5p": 99, "the rest": 1}, "shares_within_0.3_eV_of_the_conduction_band_bottom_percent": {"I 5p": 11, "the rest": 89}, "shares_of_the_highest_filled_state_percent": {"I 5p": 99, "the rest": 1}, "shares_of_the_lowest_empty_state_percent": {"I 5p": 9, "the rest": 91}}, "structure": {"cell": {"a": 9.238, "c": 25.041}, "sites": [["Rb", "9d", 0.5, 0, 0.5], ["Na", "9e", 0.5, 0, 0], ["Mg", "3a", 0, 0, 0], ["I", "6c", 0, 0, 0.2624], ["I", "18h", 0.1548, 0.8452, 0.0665]], "relaxed_in": "r²SCAN+rVV10", "starting_structure": "a calculated one from the Alexandria database"}, "ground_state": {"method": "r²SCAN+rVV10", "program": "our DFT code", "energy_above_hull_meV_per_atom": 35, "magnetic_order": "none"}, "notes_on_the_results": {"notes": ["The highest energy at which Rb 4p holds most of the states is −9.49 eV, and the next band begins 6.75 eV above that.", "The rest of the states lies in shells that aren't named, such as most elements' outer s, or in no orbital, as between the atoms. At the conduction-band bottom it is so large that the named shells are a poor description. Most metals' empty p shells aren't projected on, so their neighbours' counts and shares take in part of that weight."]}, "run_times": {"this_property": ["Our DFT code, r²SCAN+rVV10 single point with density of states (15 atoms, 4×4×4 k-mesh, 8×8×8 k-mesh for the density of states): 1.8 min on 16 vCPUs (Intel Xeon)."]}}